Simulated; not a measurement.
{"step": "Ni(dmap)2* → Ni(CH3N(CH3)CHCH(CH3)O)(dmap)* + H*", "abbreviations": {"dmap": "1-dimethylamino-2-propoxide, C5H12NO"}, "face": "NiSi₂(111)", "about": "Part of a network of reactions for the thermal atomic layer deposition of NiSi2 on itself. The slab was cut from the crystal at rev-vdW-DF2's lattice (a = 5.437 Å), and is 10.9 Å thick, with its lowest 50% of atoms held and Si outermost. In rev-vdW-DF2 it had the lowest surface energy of 18 endings of 9 low-index faces that aren't polar, each in its smallest cell, at chemical potentials midway between those of the film's equilibria with its two neighbouring solids. In rev-vdW-DF2's tests of this slab with Cl, CO and an adatom, a finer k-mesh than the energies' moved an energy of adsorption by up to 0.02 eV (2.5%), a wider cell (where the site was the same) by 0.009 eV (1.1%), and more held layers by 0.01 eV (1.2%), where the percentages are of those energies' mean size.", "method": "Plane-wave PAW DFT in our DFT code. rev-vdW-DF2 made the structures and vibrations, from starts that learned potentials proposed, and r²SCAN+rVV10, optB88-vdW and RPBE are single points on those structures. optB88-vdW is close kin to rev-vdW-DF2, so their agreement shows little, and RPBE has no dispersion, so it binds large fragments too weakly. A star marks what is adsorbed. Each fragment is alone in its cell on a clean face, where a film that grows is crowded and rough. Energies are electronic, with no zero-point energy unless they say so. The slab is Ni48Si96, with its lowest 72 atoms held, in a cell of 1.54 nm² by 32.5 Å, with a dipole correction. Its k-mesh is 2×2 shifted for structures and 2×2 shifted for energies, which are extrapolated from a Gaussian smearing of 0.2 eV. Each energy had a search for lower electronic states. rev-vdW-DF2's also tested for a magnet, and the other methods have spin only where it found one. Wavenumbers are with the slab held still, so by the reduced mass the stretch of a bond to one of its atoms is too low, by up to about half where that atom is much the lighter. Reactants and products are each at their lowest found, and apart, from runs that aren't among those timed here. For a metal complex that any cycle doses, a whole silane, H2, O2, O3 and N2O, that is only among the forms in which it lands from the gas. Free molecules and solids were relaxed in rev-vdW-DF2 too, in cells and meshes of their own, and each method has one cutoff for them and the slab. Atoms count as bonded within 1.22 times the sum of their covalent radii plus 0.1 Å, and hollows of different stacking aren't told apart.", "search": "The learned potential PET-MAD began 18 scans and 40 guesses with the bonds half made, and refined the lowest, which it also tried at 24 other places. Another learned potential climbed from 32 copies of the lowest tops. DFT tried 3 of the lowest paths, and a lower one may exist. Moves between sites and conformers are taken to be faster than the step. One calculator jumped between all these structures, which is the likely cause of any warning on its trajectory's energy.", "known_errors": ["Against 15 barriers of small molecules on Ru, Rh, Ir and NiAl, derived from measurements (three are those of functionals that match molecular beams, one of them RPBE), the mean absolute error was 0.41 eV (46% of the mean size) in rev-vdW-DF2, 0.50 (55%) in r²SCAN+rVV10, 0.35 (39%) in optB88-vdW and 0.16 (18%) in RPBE. On average rev-vdW-DF2 put the 7 from the gas 0.56 eV (77%) too low, the 5 splittings on the surface 0.29 eV (31%) too low and the 3 recombinations 0.28 eV (22%) too high. In rev-vdW-DF2, 29 differences between them of over 0.2 eV (0.87 on average) were 58% off, and 86% had the right sign. So rev-vdW-DF2 missed our pass mark (0.2 eV and 25%, with differences under 50% off and 85% right in sign). RPBE met it. Trends between faces are barely tested. No measured case had a halogen, a precursor or a large ligand, or was on Mo or a silicide.", "In all 26 whole reactions that were checked against tabulated enthalpies (of metal halides, carbonyls and RuO₄), all four methods put the way from the gaseous precursor to the film too far uphill, by a mean 1.6 to 1.9 eV a molecule (47% to 57% of the mean size). Their spread doesn't show this error, and how it's shared among the steps is unknown.", "A random 162 steps were searched again on PET-MAD alone, about three times as hard and from another seed. In rev-vdW-DF2 its top was over 0.1 eV lower (about 14% of a typical barrier) in 24, and that much higher in 11. Only 10 of the lower ones were converged saddles that lead to the products, and those were at most 0.5 eV lower.", "As a test of the program alone, VASP made r²SCAN+rVV10 single points on the same structures for 1099 steps of smaller fragments without spin. Its barriers differed from our DFT code's by a mean 0.004 eV (0.6% of their mean size), and by at most 0.03."], "outcome": "The top is a saddle that was converged on DFT's forces, with a negative curvature along its mode. DFT relaxations from its two sides gave the structures before and after it. Those could stop at 0.05 eV/Å, so either may be a shelf and no true minimum.", "top_above_the_reactants_eV": {"rev-vdW-DF2": 2.01, "r²SCAN+rVV10": 2.17, "optB88-vdW": 2.01, "RPBE": 2.16, "range": "0.16 eV, 8% of their mean size (0.16 eV without RPBE)"}, "top_above_the_free_molecule_eV": {"rev-vdW-DF2": 0.51, "r²SCAN+rVV10": 0.45, "optB88-vdW": 0.32, "RPBE": 2.22, "range": "1.90 eV, 217% of their mean size (0.19 eV without RPBE)", "signs": "agree"}, "reaction_energy_eV": {"rev-vdW-DF2": -1.54, "r²SCAN+rVV10": -1.81, "optB88-vdW": -1.53, "RPBE": -0.91, "range": "0.90 eV, 62% of their mean size (0.28 eV without RPBE)", "signs": "agree"}, "rates": {"about": "By transition-state theory, at kT/h over the highest in free energy of the top and the two sides, with no tunnelling, diffusion or count of equivalent paths. Where two fragments meet, a constant is per site, and is to be multiplied by both coverages. The adsorbate's atoms vibrate harmonically on a rigid slab, with imaginary modes and those under 50 cm⁻¹ raised to that, which understates the entropy of what is loosely bound.", "°C": [200, 300, 400], "forward": {"rev-vdW-DF2_zero_point_change_to_the_top_eV": -0.22, "rev-vdW-DF2_prefactor_over_the_top_at_300_°C_per_s": "5.7e+12", "log10_rate_constant_per_s": {"rev-vdW-DF2": [-6.4, -3.0, -0.6], "r²SCAN+rVV10": [-8.0, -4.3, -1.7], "optB88-vdW": [-6.4, -3.0, -0.6], "RPBE": [-8.0, -4.3, -1.7], "range": [1.6, 1.3, 1.1], "range_without_RPBE": [1.6, 1.3, 1.1]}}, "backward": {"rev-vdW-DF2_zero_point_change_to_the_top_eV": -0.06, "rev-vdW-DF2_prefactor_over_the_top_at_300_°C_per_s": "2.7e+13", "log10_rate_constant_per_s": {"rev-vdW-DF2": [-23.8, -17.3, -12.7], "r²SCAN+rVV10": [-28.4, -21.1, -15.9], "optB88-vdW": [-23.7, -17.2, -12.6], "RPBE": [-18.7, -13.0, -9.1], "range": [9.7, 8.1, 6.8], "range_without_RPBE": [4.7, 3.9, 3.3]}}, "from_the_gas": {"about": "Of an ideal gas that is trapped at every collision, and then either leaves or takes this step, on 15 sites a nm².", "collisions_per_site_and_s_at_10_Pa": [5000.0, 4500.0, 4200.0], "log10_chance_per_collision": {"rev-vdW-DF2": [-9.9, -9.0, -8.4], "r²SCAN+rVV10": [-9.2, -8.5, -7.9], "optB88-vdW": [-7.9, -7.4, -7.0], "RPBE": [-28.0, -24.0, -21.1], "range": [20.1, 16.6, 14.1], "range_without_RPBE": [2.0, 1.6, 1.4]}}}, "in_rev-vdW-DF2": {"apart": {"Ni(dmap)2*": "O to 1 Si", "Ni(CH3N(CH3)CHCH(CH3)O)(dmap)*": "Ni to 1 Ni and 2 Si; O to 1 Si (×2); N to 1 Si", "H*": "H to 1 Si"}, "along_the_path": {"before": {"eV_against_the_top_on_the_structures_mesh": -1.65, "parting_C28–H29_Å": 1.1, "bonded": "O to 1 Si"}, "top": {"eV_against_the_top_on_the_structures_mesh": 0.0, "parting_C28–H29_Å": 2.17, "bonded": "O to 1 Si; H to 1 Si"}, "after": {"eV_against_the_top_on_the_structures_mesh": -1.56, "parting_C28–H29_Å": 4.18, "bonded": "O to 1 Si; H to 1 Si"}}, "at_the_top": {"bonds_to_the_slab_Å": {"O27–Si(s)": [1.81], "H29–Si(s)": [1.58]}, "own_bonds_Å": {"C2–C6": 1.53, "Ni1–O8": 1.82, "C6–O8": 1.41, "C6–C9": 1.53, "Ni1–N12": 1.96, "C9–N12": 1.5, "N12–C13": 1.48, "N12–C17": 1.48, "C21–C25": 1.52, "Ni1–O27": 2.06, "C25–O27": 1.46, "C25–C28": 1.47, "Ni1–N31": 1.95, "C28–N31": 1.43, "N31–C32": 1.49, "N31–C36": 1.48}, "bader_charge_e": -0.78, "bader_charges_e": {"Ni1": 0.83, "C2": 0.01, "C6": 0.55, "O8": -1.0, "C9": 0.28, "N12": -0.92, "C13": 0.29, "C17": 0.28, "C21": 0.01, "C25": 0.42, "O27": -1.26, "C28": 0.24, "N31": -0.96, "C32": 0.28, "C36": 0.31}, "work_function_eV": {"clean": 4.74, "with_it": 3.62}, "largest_move_of_a_slab_atom_Å": 0.22, "wavenumbers_cm-1": "193i 36 43 60 68 75 83 87 116 135 152 156 171 195 206 229 240 251 256 261 283 294 295 310 314 327 340 354 410 414 432 437 448 483 498 510 551 579 666 674 682 721 790 802 839 839 893 930 934 969 977 989 998 1041 1050 1056 1059 1071 1076 1097 1141 1155 1159 1162 1170 1221 1239 1249 1259 1266 1275 1326 1336 1337 1353 1365 1371 1376 1402 1405 1409 1412 1415 1420 1423 1427 1430 1434 1437 1445 1449 1451 1458 1462 2490 2842 2905 2908 2918 2920 2925 2937 2945 2994 2997 3005 3006 3010 3011 3014 3016 3046 3050 3057 3078 3079 3083", "structure_Å": "Ni1 0.00 0.00 3.82; C2 2.64 1.78 5.20; H3 2.45 1.96 4.13; H4 2.36 2.70 5.73; H5 3.72 1.62 5.35; C6 1.79 0.62 5.74; H7 1.88 0.64 6.85; O8 0.43 0.77 5.41; C9 2.20 -0.78 5.30; H10 3.29 -0.96 5.30; H11 1.73 -1.50 5.98; N12 1.65 -1.06 3.93; C13 1.41 -2.52 3.77; H14 0.69 -2.86 4.53; H15 1.02 -2.72 2.77; H16 2.36 -3.07 3.90; C17 2.59 -0.64 2.88; H18 3.54 -1.21 2.96; H19 2.81 0.43 2.96; H20 2.15 -0.85 1.90; C21 -2.10 -2.48 2.97; H22 -3.15 -2.74 3.17; H23 -1.54 -2.55 3.92; H24 -1.70 -3.21 2.25; C25 -2.02 -1.07 2.40; H26 -2.62 -1.10 1.43; O27 -0.66 -0.72 2.00; C28 -2.55 -0.04 3.29; H29 -3.52 0.93 1.61; H30 -3.37 -0.32 3.96; N31 -1.69 0.98 3.79; C32 -1.43 2.12 2.87; H33 -1.10 1.73 1.90; H34 -2.36 2.70 2.72; H35 -0.64 2.75 3.29; C36 -2.17 1.51 5.08; H37 -3.14 2.01 4.92; H38 -1.43 2.22 5.47; H39 -2.27 0.69 5.80; Si(s) -0.36 -0.76 0.22; Si(s) -3.67 1.13 0.05"}}, "notes": ["Ni(dmap)2* is taken as it lands from the gas, with no full bond from its Ni to the slab. A form with one may be much lower, and may be the one in which it lands on another face.", "Whatever has over nine atoms other than H is in a wider cell than the rest. Each energy is taken against its own cell's clean slab."], "run_times": ["a search for a fragment's poses with the learned potential PET-MAD (183 atoms): 2,179 s on 16 vCPUs (Intel Xeon).", "a search for a step's saddles with the learned potential PET-MAD (183 atoms): 5,555 s on 16 vCPUs (Intel Xeon).", "rev-vdW-DF2 search for a saddle and its ends in our DFT code, with the learned potential PET-MAD choosing the steps (183 atoms): 6,199 s on 16 vCPUs (AMD EPYC).", "rev-vdW-DF2 relaxation of a slab in our DFT code (144 atoms): 56 s on 16 vCPUs (AMD EPYC).", "rev-vdW-DF2 single point on a slab in our DFT code, with a search for lower electronic states, 2 runs (144 atoms): 79 to 709 s each on 16 vCPUs (AMD EPYC).", "r²SCAN+rVV10 single point on a slab in our DFT code, with a search for lower electronic states, 2 runs (144 to 183 atoms): 226 to 450 s each on 16 vCPUs (AMD EPYC, Intel Xeon).", "optB88-vdW single point on a slab in our DFT code, with a search for lower electronic states, 2 runs (144 to 183 atoms): 64 to 80 s each on 16 vCPUs (AMD EPYC).", "RPBE single point on a slab in our DFT code, with a search for lower electronic states, 2 runs (144 to 183 atoms): 55 to 70 s each on 16 vCPUs (AMD EPYC).", "searches for saddles and their ends with a learned potential, and not DFT (183 atoms): 11 s on one shared H100.", "a run of our DFT code that needed more memory, 3 runs (183 atoms): 531 to 2,653 s each on 16 vCPUs (AMD EPYC, Intel Xeon).", "rev-vdW-DF2 single point on a slab in our DFT code, with a search for lower electronic states (183 atoms): 426 s on 32 vCPUs (AMD EPYC).", "rev-vdW-DF2 force constants of an adsorbate by finite differences in our DFT code, 2 runs (183 atoms): 1,331 to 1,727 s each on 32 vCPUs (AMD EPYC).", "rev-vdW-DF2 force constants of an adsorbate by finite differences in our DFT code, 5 runs (183 atoms): 2,018 to 6,775 s each on 16 vCPUs (AMD EPYC, Intel Xeon)."]}